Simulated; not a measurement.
{"formula": "Rb2MnH5", "space_group": "P4/mmm", "property": "relaxed structure and formation energy", "method": {"name": "r²SCAN", "program": "dft", "known_error": "On compounds other than oxides and halides in our tests, it missed measured formation enthalpies by 0.06 eV per atom and volumes by 1.6% on average. Its competing phases and elements may have used any of our builds. Put on one zero, their energies agreed within 0.13 meV per atom in nine of ten, but about one magnetic run in fifty ended in another state."}, "notes": ["A learned potential took the relaxation's first steps, and DFT finished it. No distortion of lower symmetry was looked for, except any that an order of spins or orbitals brings, so the crystal may be unstable against one.", "The hull is built from a list of measured and predicted phases of these elements, in the same method. Most of those were relaxed by a learned potential and then loosely by DFT, which in a few left the potential's cell as it was.", "In our tests the cohesive energies of 22 transition metals missed by 0.4 eV per atom on average, and a compound carries its elements' errors in proportion.", "The formation energy leaves out zero-point energy, which matters with so much hydrogen.", "A label such as H1 counts that element's sites, in the structure's order.", "The formation energy is relative to bcc Rb, antiferromagnetic δ-Mn (lower in r²SCAN than its usual form) and H₂ molecules.", "Our list of phases has no other structure of this formula, so none was compared.", "Its gap is called direct or indirect in the zone of the magnetic cell, which is twice as large as the crystal's primitive cell and folds its bands.", "r²SCAN can choose the wrong magnetic order, or give one to a crystal that really has none."], "caution": "Some of these results are doubtful; see the notes after them.", "values": {"formation_energy_eV_per_atom": -0.199, "energy_above_hull_meV_per_atom": 16, "cohesive_energy_eV_per_atom": 2.25, "band_gap_eV": 0.64, "gap_is_direct": true, "least_direct_gap_eV": 0.64, "density_g_per_cm3": 2.62, "volume_Å3_per_atom": 18.27, "magnetic_order": "antiferromagnetic", "kind_of_order_is_decided_in_this_method": true, "net_moment_μB_per_formula_unit": 0.0, "dimensions_of_bonding": 3, "is_polar": false, "nearest_neighbours_Å": {"Mn–H": 1.7, "Rb–H": 2.96}, "neighbours": {"Rb": "10 H (8 at 2.96 and 2 at 3.02 Å)", "Mn": "6 H (4 at 1.70 and 2 at 2.00 Å) [MnH₆ octahedron, uneven bonds]", "H1": "2 Mn at 2.00 Å (180° apart) and 4 Rb at 3.02 Å", "H2": "1 Mn at 1.70 Å and 4 Rb at 2.96 Å"}, "shortest_distances_of_other_pairs_Å": {"Rb–Mn": 3.62}, "lowest_mixture_of_other_formulas": [{"formula": "Rb2MnH6", "space_group": "Fm-3m", "share_of_atoms": 0.703, "formation_energy_eV_per_atom": -0.212, "structure_is_from": "Alexandria"}, {"formula": "Rb3MnH5", "space_group": "I4/mcm", "share_of_atoms": 0.281, "formation_energy_eV_per_atom": -0.236, "structure_is_from": "the Materials Project"}, {"formula": "Mn", "share_of_atoms": 0.016}], "energy_above_that_mixture_meV_per_atom": 16}, "structure": {"cell": {"a": 6.038, "c": 4.01}, "sites": [["Rb", "2e", 0, 0.5, 0.5], ["Mn", "1a", 0, 0, 0], ["H", "1b", 0, 0, 0.5], ["H", "4j", 0.1987, 0.1987, 0]], "relaxed_in": "r²SCAN", "before_relaxation": {"source": "a calculated one, made by putting other elements into a structure from the Materials Project or the Crystallography Open Database and relaxing it with the learned potential PET-OMat", "space_group": "P4/mmm", "cell": {"a": 6.193, "c": 3.783}, "sites": [["Rb", "2e", 0, 0.5, 0.5], ["Mn", "1a", 0, 0, 0], ["H", "1b", 0, 0, 0.5], ["H", "4j", 0.1928, 0.1928, 0]]}}, "notes_on_the_results": {"notes": ["Through its 6 H, Mn shares corners with 2 Mn (Mn–H–Mn 180°). That count leaves out Rb.", "Without a U, the gap in r²SCAN of a compound with moments on an open d shell can be several times too narrow."]}, "run_times": {"relaxation_and_ground_state": ["r²SCAN single point, 7 runs (spin-polarised): from 14 s (8 atoms, 72 k-points) to 42 s (8 atoms, 576 k-points) on 4 vCPUs (Intel Xeon), summing to 3.4 min.", "r²SCAN single point, 6 runs (spin-polarised, light settings): from 6 s (16 atoms, 192 k-points) to 28 s (32 atoms, 96 k-points) on 16 vCPUs (Intel Xeon), summing to 77 s.", "r²SCAN relaxation, 2 runs (spin-polarised): 9 s (16 atoms, 64 k-points, 4 steps) and 16 s (8 atoms, 252 k-points, 6 steps) on 16 vCPUs (Intel Xeon).", "r²SCAN single point with band energies, 2 runs (16 atoms, 150 k-points, spin-polarised): 9 s (bands at 20 k-points) and 14 s (bands at 67 k-points) on 16 vCPUs (Intel Xeon).", "Together these used 47 vCPU-minutes."]}}